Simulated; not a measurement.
{"title": "CCl₄ breaking its C–Cl bond, on bare amorphous HfO₂", "sort": "an etchant's dissociation", "process": "chemical etching, by neutral molecules or atoms in a vacuum, with no ions, light or solvent", "equation": "the surface + CCl₄(g) → CCl₃ (near the surface, with no covalent bond to it) + Cl (on 1 Hf), where the CCl₃ is held as a cation, with a Bader charge of +0.6", "notation": "A star marks an atom that is bound to the rest of the solid, a dot a dangling bond, and (g) one molecule or atom in the gas.", "surface": "bare amorphous HfO₂.", "molecules": ["CCl₄, carbon tetrachloride"], "series": [{"series": "A molecule breaks one of its bonds on a bare surface (the surface: bare amorphous HfO₂)", "what_changes": "the etchant", "here": "CCl₄"}, {"series": "A molecule breaks one of its bonds on a bare surface (the etchant: CCl₄)", "what_changes": "the surface and its site", "here": "bare amorphous HfO₂"}], "method": {"slab": "The slab was cut from a glass that the learned potential PET-MAD-S 1.6 quenched from the melt, and that r²SCAN+rVV10 relaxed to zero stress. Its lower part is held, and carries three split water molecules. That potential placed the water, and annealed the slab, and r²SCAN+rVV10 then chose among several forms. For this record DFT relaxed all but the 49 held atoms of the slab's 93 (Hf₂₈H₆O₅₉), in a periodic cell of 11.05 by 10.82 Å at 92° (1.19 nm²) that is 27.5 Å high.", "dft": "Plane-wave PAW DFT, with a cutoff of 540 eV (around which the plane waves fade out), the Γ point alone, Gaussian smearing of 0.01 eV and a dipole correction. Each gas is one molecule in a box, at the same cutoff. Structures were converged on r²SCAN+rVV10's own forces, to 0.03 eV/Å unless a doubt says otherwise, by our optimiser, in which a learned potential only chooses the next point. Each energy is then a single point with a search for lower electronic states, magnetic ones included. The values in HSE06-D3(BJ), rev-vdW-DF2 and RPBE are such single points on r²SCAN+rVV10's structures, and not those methods' own minima or saddles. RPBE has no dispersion term, so can put a state that dispersion binds, as it does a large adsorbed molecule, far too high.", "search": "Paths were searched with the potential PET-MAD (PET-MAD-S 1.6, learned from r²SCAN without spin), with D3(BJ) added. From 16 choices of reacting atoms it relaxed 112 poses with the bonds half made, tried to climb from 16 of them to saddles, and drove the bonds from 10 other starts, and found 11 paths, repeats included. 3 of the lowest paths were then tried in DFT. The record gives one that runs downhill from the gas if there is one, and otherwise the lowest, preferring those without side reactions. Each saddle has a negative curvature in DFT, and was followed down on both sides. A lower path, or another reaction altogether, may exist. Any barrier between the gas and the path's start wasn't searched for in DFT. Beside those counts, a second search from 37 new starts, with another learned potential, offered DFT two further paths. The lowest product was sought from poses of the whole gas, and then by 636 relaxations in another learned potential, with the fragments set down at random sites or as in like cases' products. DFT relaxed 3 of the forms that those searches gave. The times that are listed leave out those searches' runs on the potentials.", "zero_point_terms": "They are harmonic, from the vibrations of 13 atoms at and around the reacting bonds, with all the others held.", "warnings": "The optimiser's points go through the program's interface for dynamics, which can warn of a trajectory's energy whenever the search jumps to an unrelated structure. A real change of electronic state at a given structure shows against its single point, and is then listed as a doubt."}, "known_errors": ["This sort of step hasn't been checked against measurements. Where 17 saddles from the same search were set against experiments, mostly for small molecules on silicon and metals, r²SCAN+rVV10's energy from the gas was off by 0.38 eV on average (70% of their mean size), and too low in 16.", "In a random 44 steps with a whole barrier, a harder search from another seed moved that by a mean 0.04 eV (3%), and lowered no highest saddle by over 0.05 eV, but in two it found only a barrier 0.3 or 0.5 eV (5 or 48%) higher. Of eight with a partial or stray path, it lowered one by 1.05 eV (75% of those barriers' mean). Of 11 with no barrier, it gave a saddle in one. ", "Energies are electronic ones, extrapolated to no smearing, with no zero-point, thermal or entropy terms and no spin–orbit coupling. They hold for this slab and coverage, and the slab's size wasn't varied for this case.", "The usual search tries only some starts, at nearby pairs of sites, so for a dissociation it can miss a much easier route, such as an attack from another side or by a farther atom."], "doubts": ["This is one patch of 1.2 nm² of one glass, whose sites differ from each other and from other patches'."], "reacting_bonds": {"mechanism_searched": "One C–Cl bond parts. The halves were drawn towards open atoms of the surface, but are free to end anywhere, or to part further.", "site_and_mechanism": "with Cl drawn to Hf and C to O", "bonds_to_break": ["Cl95–C94"], "pairs_that_the_search_drew_together": ["Hf84–Cl95", "O83–C94"]}, "outcome": "One saddle was found on the path. The lowest product found with no other bond of the gas parted is CCl₃ (on 1 Hf and 1 O) + Cl (on 2 Hf). At another site the product's fragments didn't hold, but parted further as DFT relaxed them, for a reaction energy of -3.65 eV in r²SCAN+rVV10.", "values": [{"quantity": "barrier", "definition": "The energy of the saddle less that of the adsorbed complex. The path itself starts 0.13 eV above the latter, and no barrier between those two was calculated.", "eV": {"r²SCAN+rVV10": 0.49, "HSE06-D3(BJ)": 0.72, "rev-vdW-DF2": 0.45, "RPBE": 0.38}, "agreement": "The slab's 3 methods with dispersion span 0.27 eV, or 55% of r²SCAN+rVV10's value.", "zero_point_term_to_add_eV": {"r²SCAN+rVV10": -0.01}}, {"quantity": "saddle's energy from the gas", "definition": "The energy of the saddle less that of the reactants apart. It's negative where the saddle lies below the gas's level.", "eV": {"r²SCAN+rVV10": -0.41, "HSE06-D3(BJ)": -0.25, "rev-vdW-DF2": -0.28, "RPBE": 0.67}, "agreement": "The slab's 3 methods with dispersion agree on the sign, and span 0.16 eV, or 39% of r²SCAN+rVV10's value. RPBE, without dispersion, has the opposite sign to r²SCAN+rVV10.", "zero_point_term_to_add_eV": {"r²SCAN+rVV10": 0.01}}, {"quantity": "reverse barrier", "definition": "The energy of the saddle less that of the path's end.", "eV": {"r²SCAN+rVV10": 0.08, "HSE06-D3(BJ)": 0.07, "rev-vdW-DF2": 0.05, "RPBE": 0.05}, "agreement": "The slab's 3 methods with dispersion span 0.03 eV.", "zero_point_term_to_add_eV": {"r²SCAN+rVV10": -0.01}}, {"quantity": "largest rise", "definition": "Each method's own largest rise from one state to a later one, between the reactants and the products, among the states that it calculated. In r²SCAN+rVV10 it's from the adsorbed complex to the saddle.", "eV": {"r²SCAN+rVV10": 0.49, "HSE06-D3(BJ)": 0.72, "rev-vdW-DF2": 0.45, "RPBE": 0.67}, "agreement": "The slab's 3 methods with dispersion span 0.27 eV, or 55% of r²SCAN+rVV10's value.", "zero_point_term_to_add_eV": {"r²SCAN+rVV10": -0.01}}, {"quantity": "adsorption energy", "definition": "The energy of the adsorbed complex less that of the reactants apart. It's negative where the gas binds, before it reacts. Only places near the reacting sites were searched.", "eV": {"r²SCAN+rVV10": -0.9, "HSE06-D3(BJ)": -0.97, "rev-vdW-DF2": -0.73, "RPBE": 0.28}, "agreement": "The slab's 3 methods with dispersion agree on the sign, and span 0.24 eV, or 27% of r²SCAN+rVV10's value. RPBE, without dispersion, has the opposite sign to r²SCAN+rVV10.", "zero_point_term_to_add_eV": {"r²SCAN+rVV10": 0.02}}, {"quantity": "reaction energy", "definition": "The energy of the path's end less that of the reactants apart. It's negative where the step releases energy. The product is the minimum in which this path ends, and may not be the lowest.", "eV": {"r²SCAN+rVV10": -0.49, "HSE06-D3(BJ)": -0.32, "rev-vdW-DF2": -0.33, "RPBE": 0.62}, "agreement": "The slab's 3 methods with dispersion agree on the sign, and span 0.17 eV, or 35% of r²SCAN+rVV10's value. RPBE, without dispersion, has the opposite sign to r²SCAN+rVV10.", "zero_point_term_to_add_eV": {"r²SCAN+rVV10": 0.03}}, {"quantity": "reaction energy to the lowest product found", "definition": "The energy of the same bond's splitting, to the lowest product of a separate search over sites and conformers, which a learned potential proposed and DFT relaxed. No path to that product was calculated. This case's series take this value. In it C94 is bonded to O82, Cl96, Cl97 and Cl98; Cl95 is bonded to Hf55 and Hf74. The lowest product also has O51–Hf84 and O72–Hf79 formed, and Hf55–O66 and Hf79–O81 parted, which its energy includes.", "eV": {"r²SCAN+rVV10": -3.47, "HSE06-D3(BJ)": -3.57, "rev-vdW-DF2": -3.01, "RPBE": -1.89}, "agreement": "The slab's 3 methods with dispersion agree on the sign, and span 0.56 eV, or 16% of r²SCAN+rVV10's value. RPBE, without dispersion, has the same sign as r²SCAN+rVV10."}], "rate_constants": {"about": "log₁₀ of rates in s⁻¹ over one saddle at one site, by harmonic transition-state theory. Each takes its method's energies, and r²SCAN+rVV10's quantum vibrations of the atoms that the zero-point terms cover, with those under 50 cm⁻¹ raised to that. The spread is that of the methods with dispersion. It isn't the whole error, since tunnelling, other paths, anharmonic motion and the other atoms' entropy are left out. None is given where a barrier is too low for the theory, or from a molecule that the method binds by under 3kT. They haven't been checked against measurements, and aren't rates of growth or etching.", "tables": [{"of": "From the gas over the saddle. It's for a free site and an ideal gas at 1 Torr, and holds while adsorbed molecules mostly desorb again. None is given where they would mostly fill the site.", "rates": [{"celsius": 250, "log10_per_second": {"r²SCAN+rVV10": null, "HSE06-D3(BJ)": 3.4, "rev-vdW-DF2": 3.7, "RPBE": -5.4}}, {"celsius": 600, "log10_per_second": {"r²SCAN+rVV10": 3.9, "HSE06-D3(BJ)": 2.9, "rev-vdW-DF2": 3.1, "RPBE": -2.3}, "spread_in_decades": 1.0}]}, {"of": "From the adsorbed complex over the saddle. The molecule can desorb instead, so this doesn't rank gases by how readily they react.", "rates": [{"celsius": 25, "log10_per_second": {"r²SCAN+rVV10": 4.5, "HSE06-D3(BJ)": 0.6, "rev-vdW-DF2": 5.2, "RPBE": null}, "spread_in_decades": 4.6}, {"celsius": 250, "log10_per_second": {"r²SCAN+rVV10": 8.1, "HSE06-D3(BJ)": 5.9, "rev-vdW-DF2": 8.5, "RPBE": null}, "spread_in_decades": 2.6}, {"celsius": 600, "log10_per_second": {"r²SCAN+rVV10": 10.0, "HSE06-D3(BJ)": 8.7, "rev-vdW-DF2": 10.2, "RPBE": null}, "spread_in_decades": 1.5}]}, {"of": "Backwards from the path's end over the saddle.", "rates": [{"celsius": 25, "log10_per_second": {"r²SCAN+rVV10": 11.1, "HSE06-D3(BJ)": 11.3, "rev-vdW-DF2": 11.5, "RPBE": 11.6}, "spread_in_decades": 0.4}, {"celsius": 250, "log10_per_second": {"r²SCAN+rVV10": 11.6, "HSE06-D3(BJ)": 11.7, "rev-vdW-DF2": 11.9, "RPBE": 11.9}, "spread_in_decades": 0.3}, {"celsius": 600, "log10_per_second": {"r²SCAN+rVV10": 11.9, "HSE06-D3(BJ)": 12.0, "rev-vdW-DF2": 12.1, "RPBE": 12.1}, "spread_in_decades": 0.2}]}]}, "states": {"about": "All of these are r²SCAN+rVV10's, unless a key names another method. An atom's number is its place in the cell, and a bonded neighbour is any atom within about 1.3 times the sum of the covalent radii, which at a saddle can be a mere contact. Energies count from the surface before the step, with any arriving gas far away. An imaginary wavenumber is from DFT's curvature along a direction that the optimiser's model gave, so its size is a lower limit. A slab's gap and edges are those of the whole thin slab at its k-points, surface states and underside included, so they aren't the material's own. Where a molecule has no bound empty level, its LUMO is a state of its box. The dipole is the whole cell's, and is positive where its positive end is on top.", "in_order": [{"state": "the surface before the step", "is": "a minimum", "bonded_neighbours_Å": {"O83": "Hf84 2.01, Hf69 2.13, Hf64 2.43", "Hf84": "O68 2.01, O83 2.01, O54 2.02, O81 2.06, O78 2.22"}, "bader_charges_e": {"O83": -1.32, "Hf84": 2.67}, "gap_eV": {"r²SCAN+rVV10": 4.29, "HSE06-D3(BJ)": 5.35}, "band_edges_from_the_vacuum_eV": {"r²SCAN+rVV10": {"highest_filled": -7.09, "lowest_empty": -2.8}, "HSE06-D3(BJ)": {"highest_filled": -7.79, "lowest_empty": -2.43}}, "dipole_e_Å": -0.37}, {"state": "the arriving gas", "is": "a molecule of CCl₄", "lengths_Å": {"Cl95–C94": 1.77}, "bonded_neighbours_Å": {"C94": "Cl96 1.77, Cl97 1.77, Cl98 1.77, Cl95 1.77", "Cl95": "C94 1.77"}, "bader_charges_e": {"C94": 0.54, "Cl95": -0.13}, "homo_lumo_gap_eV": {"r²SCAN+rVV10": 5.31, "HSE06-D3(BJ)": 6.55}}, {"state": "the adsorbed complex", "is": "a minimum off the path, the lowest that was found with the gas whole, which may lie at another site", "energy_eV": -0.9, "lengths_Å": {"Cl95–C94": 1.82, "Cl95–Hf79": 2.87, "Cl97–Hf79": 3.58}, "bonded_neighbours_Å": {"Hf79": "O51 1.97, O75 2.07, O65 2.09, O78 2.10, O53 2.16, O81 2.63, Cl95 2.87", "C94": "Cl96 1.76, Cl98 1.76, Cl97 1.79, Cl95 1.82", "Cl95": "C94 1.82, Hf79 2.87", "Cl97": "C94 1.79"}, "bader_charges_e": {"Hf79": 2.65, "C94": 0.51, "Cl95": -0.14, "Cl97": -0.17, "sum over the atoms from the gas": -0.01}, "gap_eV": {"r²SCAN+rVV10": 3.46, "HSE06-D3(BJ)": 4.72}, "dipole_e_Å": -0.08, "other_bonds_since_the_reactants": "Hf79–Cl95 formed"}, {"state": "the path's start", "is": "a minimum", "energy_eV": -0.77, "lengths_Å": {"Cl95–C94": 1.86, "Hf84–Cl95": 2.74, "O83–C94": 3.43}}, {"state": "the saddle", "is": "a saddle", "energy_eV": -0.41, "lengths_Å": {"Cl95–C94": 2.65, "Hf84–Cl95": 2.5, "O83–C94": 3.31}, "imaginary_wavenumber_per_cm": 90, "bonded_neighbours_Å": {"O83": "Hf69 2.09, Hf84 2.12, Hf64 2.27", "Hf84": "O68 2.02, O81 2.05, O83 2.12, O54 2.14, O78 2.22, Cl95 2.50", "C94": "Cl96 1.64, Cl98 1.68, Cl97 1.69", "Cl95": "Hf84 2.50"}, "bader_charges_e": {"O83": -1.34, "Hf84": 2.68, "C94": 0.48, "Cl95": -0.6, "sum over the atoms from the gas": 0.02}, "gap_eV": {"r²SCAN+rVV10": 1.17, "HSE06-D3(BJ)": 2.0}, "dipole_e_Å": 0.43}, {"state": "the path's end", "is": "a minimum", "energy_eV": -0.49, "lengths_Å": {"Cl95–C94": 3.28, "Hf84–Cl95": 2.43, "O83–C94": 3.39}, "bonded_neighbours_Å": {"O83": "Hf69 2.07, Hf84 2.15, Hf64 2.23", "Hf84": "O68 2.04, O81 2.05, O83 2.15, O54 2.19, O78 2.21, Cl95 2.43", "C94": "Cl96 1.62, Cl98 1.67, Cl97 1.68", "Cl95": "Hf84 2.43"}, "bader_charges_e": {"O83": -1.34, "Hf84": 2.68, "C94": 0.45, "Cl95": -0.7, "sum over the atoms from the gas": -0.07}, "gap_eV": {"r²SCAN+rVV10": 1.33, "HSE06-D3(BJ)": 2.16}, "dipole_e_Å": 0.37}]}, "structures": {"about": "Positions in Å of the reacting groups and the atoms that hold them, with the vacuum along +z. The minima and saddles are r²SCAN+rVV10's. The slab is periodic in its plane, so two bonded atoms may be printed a cell apart.", "the path's start": "O54 0.49 6.82 13.92; Hf64 2.32 10.17 14.91; O68 3.06 8.13 14.27; Hf69 -0.81 8.57 14.80; O78 0.88 4.95 15.83; O81 3.38 5.30 15.45; O83 0.99 8.52 15.90; Hf84 1.99 6.81 15.34; C94 1.58 7.50 19.13; Cl95 2.78 6.70 17.96; Cl96 1.74 9.22 19.00; Cl97 2.01 6.91 20.73; Cl98 -0.04 6.96 18.68", "the saddle": "O54 0.49 6.83 13.95; Hf64 2.31 10.14 14.86; O68 3.06 8.13 14.27; Hf69 -0.79 8.57 14.79; O78 0.91 4.95 15.84; O81 3.39 5.25 15.28; O83 1.00 8.58 15.86; Hf84 2.05 6.80 15.41; C94 1.09 8.47 19.17; Cl95 2.79 6.98 17.79; Cl96 1.55 9.91 18.54; Cl97 1.72 7.95 20.64; Cl98 -0.31 7.72 18.61", "the path's end": "O54 0.49 6.84 13.96; Hf64 2.31 10.11 14.81; O68 3.06 8.12 14.27; Hf69 -0.78 8.56 14.79; O78 0.94 4.94 15.83; O81 3.41 5.24 15.20; O83 1.01 8.62 15.84; Hf84 2.08 6.79 15.45; C94 0.87 9.20 19.18; Cl95 2.86 7.03 17.74; Cl96 1.54 10.39 18.30; Cl97 1.61 8.64 20.58; Cl98 -0.44 8.33 18.61"}, "run_times": ["search for the step's paths with the learned potential PET-MAD and D3(BJ) (98 atoms): 3,061 s on 16 vCPUs (AMD EPYC).", "starts for a second search with the learned potential PET-MAD and D3(BJ) (98 atoms): 250 s on 8 vCPUs (AMD EPYC).", "searches for saddles and their ends with a learned potential, and not DFT (98 atoms): 232 s on one shared H100.", "single points on a second search's paths with the learned potential PET-MAD and D3(BJ) (98 atoms): 158 s on 4 vCPUs (AMD EPYC).", "r²SCAN+rVV10 relaxation, with the learned potential PET-MAD choosing the steps, 7 runs (93 to 98 atoms): 40 to 331 s each on 16 vCPUs (AMD EPYC, AMD EPYC 9755, Intel Xeon).", "r²SCAN+rVV10 single point, with a search for lower electronic states, 10 runs (93 to 98 atoms): 78 to 430 s each on 16 vCPUs (AMD EPYC, AMD EPYC 9755, Intel Xeon, Intel Xeon 6975P-C).", "r²SCAN+rVV10 relaxation of a molecule in the DFT code, with the learned potential PET-MAD choosing the steps (5 atoms): 26 s on 8 vCPUs (AMD EPYC).", "r²SCAN+rVV10 single point of a molecule in the DFT code, with a search for lower electronic states (5 atoms): 29 s on 8 vCPUs (AMD EPYC).", "r²SCAN+rVV10 search for saddles and their ends in the DFT code, with the learned potential PET-MAD choosing the steps (98 atoms): 3,086 s on 16 vCPUs (Intel Xeon).", "rev-vdW-DF2 single point, with a search for lower electronic states, 2 runs (93 to 98 atoms): 92 to 190 s each on 16 vCPUs (AMD EPYC 9755, Intel Xeon).", "RPBE single point, with a search for lower electronic states, 2 runs (93 to 98 atoms): 62 to 155 s each on 16 vCPUs (AMD EPYC 9755, Intel Xeon).", "HSE06-D3(BJ) single point, with a search for lower electronic states, 2 runs (93 to 98 atoms): 19 to 24 s each on one H100.", "ωB97M-V single point, with a search for lower electronic states (98 atoms): 46 s on one H100.", "rev-vdW-DF2 single point of a molecule in the DFT code, with a search for lower electronic states (5 atoms): 22 s on 8 vCPUs (AMD EPYC).", "RPBE single point of a molecule in the DFT code, with a search for lower electronic states (5 atoms): 11 s on 8 vCPUs (AMD EPYC).", "HSE06-D3(BJ) single point of a molecule in the DFT code, with a search for lower electronic states (5 atoms): 22 s on 8 vCPUs (AMD EPYC).", "rev-vdW-DF2 single points on 3 structures in the DFT code, with a search for lower electronic states (98 atoms): 281 s on 16 vCPUs (AMD EPYC 9755).", "RPBE single points on 3 structures in the DFT code, with a search for lower electronic states (98 atoms): 249 s on 16 vCPUs (Intel Xeon).", "HSE06-D3(BJ) single points on 3 structures in the DFT code, with a search for lower electronic states (98 atoms): 2,535 s on 16 vCPUs (Intel Xeon).", "r²SCAN+rVV10 force constants by finite differences in the DFT code, 4 runs (93 to 98 atoms): 439 to 1,975 s each on 16 vCPUs (AMD EPYC, Intel Xeon).", "r²SCAN+rVV10 force constants by finite differences in the DFT code (5 atoms): 99 s on 8 vCPUs (AMD EPYC)."]}